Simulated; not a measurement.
{"formula": "HgZnPdF6", "space_group": "P-31c", "property": "relaxed structure and formation energy", "method": {"name": "r²SCAN", "program": "dft", "known_error": "On oxides and halides in our tests, it missed measured formation enthalpies by 0.07 eV per atom and volumes by 1% on average. Its competing phases and elements may have used any of our builds. Put on one zero, their energies agreed within 0.13 meV per atom in nine of ten, but about one magnetic run in fifty ended in another state."}, "notes": ["A learned potential took the relaxation's first steps, and DFT finished it. No distortion of lower symmetry was looked for, except any that an order of spins or orbitals brings, so the crystal may be unstable against one.", "The values with spin–orbit coupling rest on a further run, with no atom moved and the spins started along c. All the others leave it out.", "The hull is built from a list of measured and predicted phases of these elements, in the same method. Most of those were relaxed by a learned potential and then loosely by DFT, which in a few left the potential's cell as it was.", "In our tests the cohesive energies of 22 transition metals missed by 0.4 eV per atom on average, and a compound carries its elements' errors in proportion.", "Our list of phases has no other structure of this formula, so none was compared.", "r²SCAN can choose the wrong magnetic order, or give one to a crystal that really has none."], "caution": "Some of these results are doubtful; see the notes after them.", "structure": {"cell": {"a": 5.497, "c": 9.576}, "sites": [["Hg", "2b", 0, 0, 0], ["Zn", "2c", "1/3", "2/3", 0.25], ["Pd", "2d", "2/3", "1/3", 0.25], ["F", "12i", 0.02, 0.36, 0.1349]], "relaxed_in": "r²SCAN", "before_relaxation": {"source": "a calculated one from the Alexandria database", "space_group": "P-31c", "cell": {"a": 5.578, "c": 9.812}, "sites": [["Hg", "2b", 0, 0, 0], ["Zn", "2c", "1/3", "2/3", 0.25], ["Pd", "2d", "2/3", "1/3", 0.25], ["F", "12i", 0.0179, 0.3589, 0.1356]]}}, "values": {"formation_energy_eV_per_atom": -1.835, "energy_above_hull_meV_per_atom": 38, "cohesive_energy_eV_per_atom": 3.09, "band_gap_eV": 1.65, "gap_is_direct": false, "least_direct_gap_eV": 1.66, "density_g_per_cm3": 6.45, "volume_Å3_per_atom": 13.92, "magnetic_order": "antiferromagnetic", "kind_of_order_is_decided_in_this_method": true, "net_moment_μB_per_formula_unit": 0.0, "formation_energy_with_spin_orbit_eV_per_atom": -1.827, "band_gap_with_spin_orbit_eV": 1.57, "dimensions_of_bonding": 3, "is_polar": false, "nearest_neighbours_Å": {"Zn–F": 2.03, "Pd–F": 2.17, "Hg–F": 2.32}, "neighbours": {"Hg": "6 F at 2.32 Å [HgF₆ octahedron]", "Zn": "6 F at 2.03 Å [ZnF₆ octahedron, angles 85 to 93°]", "Pd": "6 F at 2.17 Å [PdF₆ octahedron, angles 79 to 97°]", "F": "1 Zn at 2.03 Å, 1 Pd at 2.17 Å and 1 Hg at 2.32 Å"}, "shortest_distances_of_other_pairs_Å": {"Zn–Pd": 3.17, "Hg–Zn": 3.98, "Hg–Pd": 3.98}, "lowest_mixture_of_other_formulas": [{"formula": "HgF2", "space_group": "Fm-3m", "share_of_atoms": 0.333, "formation_energy_eV_per_atom": -1.614, "structure_is_from": "the Materials Project"}, {"formula": "PdF2", "space_group": "Pa-3", "share_of_atoms": 0.333, "formation_energy_eV_per_atom": -1.412, "structure_is_from": "the Materials Project"}, {"formula": "ZnF2", "space_group": "P4_2/mnm", "share_of_atoms": 0.333, "formation_energy_eV_per_atom": -2.591, "structure_is_from": "the Materials Project"}], "energy_above_that_mixture_meV_per_atom": 38}, "notes_on_the_results": {"notes": ["Through its 6 F, Hg shares corners with 6 Zn and 6 Pd. Through its 6 F, Zn shares edges with 3 Pd, and corners with 6 Hg. Through its 6 F, Pd shares edges with 3 Zn, and corners with 6 Hg.", "The formation energy is relative to solid Hg, hcp Zn, fcc Pd (ferromagnetic in r²SCAN, unlike the real metal; the moments lower that metal by about 10 meV per Pd atom) and F₂ molecules.", "The PdF₂ in the mixture lies 2 meV per atom below its usual form, which is in space group P4_2/mnm (COD 2310524).", "The band gap is indirect, from A to Γ. The least direct gap lies at Γ.", "Without a U, the gap in r²SCAN of a compound with moments on an open d shell can be several times too narrow."]}, "run_times": {"relaxation_and_ground_state": ["The learned potential PET-MAD, first guess at the structure, which DFT may not use (18 atoms): 18 s on 4 vCPUs (Intel Xeon).", "r²SCAN single point, 6 runs (18 atoms): from 11 s (48 k-points, light settings) to 22 s (48 k-points, spin-polarised) on 4 vCPUs (Intel Xeon), summing to 1.7 min.", "r²SCAN single point, 6 runs (spin-polarised): from 12 s (36 atoms, 24 k-points, light settings) to 24 s (36 atoms, 48 k-points, light settings) on 16 vCPUs (Intel Xeon), summing to 1.7 min.", "r²SCAN relaxation (18 atoms, 48 k-points, spin-polarised, 6 steps): 11 s on 16 vCPUs (Intel Xeon).", "r²SCAN single point with band energies, 2 runs (18 atoms, 196 k-points, spin-polarised): 23 s (bands at 12 k-points) and 42 s (bands at 51 k-points) on 16 vCPUs (Intel Xeon).", "r²SCAN single point with band energies (18 atoms, 32 k-points, bands at 11 k-points, spin-polarised): 31 s on 4 vCPUs (Intel Xeon).", "r²SCAN+SOC single point with band energies (18 atoms, 32 k-points, bands at 11 k-points): 18 s on 16 vCPUs (Intel Xeon).", "Together these used 62 vCPU-minutes."]}}